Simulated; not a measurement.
{"step": "Ir(MeCp)(cod)* + O* → Ir(MeCp)* + cyclo[CH(O)CH2CH2CHCHCH2CH2CH]*", "covered_by": "O*, 8 in the cell, or 5.0 a nm²", "abbreviations": {"MeCp": "methylcyclopentadienyl, C6H7", "cod": "1,5-cyclooctadiene, C8H12"}, "face": "Ir(111)", "about": "Part of a network of reactions for the thermal atomic layer deposition of Ir on itself. The slab was cut from the crystal at rev-vdW-DF2's lattice (a = 3.859 Å), and is 11.1 Å thick, with its lowest 67% of atoms held. In rev-vdW-DF2's tests of this slab with Cl, CO and an adatom, a finer k-mesh than the energies' moved an energy of adsorption by up to 0.02 eV (1.0%), a wider cell (where the site was the same) by 0.05 eV (2.3%), and more held layers by 0.06 eV (2.9%), where the percentages are of those energies' mean size.", "method": "Plane-wave PAW DFT in our DFT code. rev-vdW-DF2 made the structures and vibrations, from starts that learned potentials proposed, and r²SCAN+rVV10, optB88-vdW and RPBE are single points on those structures. optB88-vdW is close kin to rev-vdW-DF2, so their agreement shows little. RPBE has no dispersion, so it binds large fragments too weakly, to the slab and to each other. A star marks what is adsorbed. Energies are electronic, with no zero-point energy unless they say so. PET-MAD ran with D3 dispersion. The slab is Ir150, with its lowest 100 atoms held, in a cell of 1.61 nm² by 32.5 Å, with a dipole correction. Its k-mesh is 2×2 shifted for structures and 3×3 shifted for energies, which are extrapolated from a Gaussian smearing of 0.2 eV. Each energy had a search for lower electronic states. rev-vdW-DF2's also tested for a magnet, and the other methods have spin only where it found one. In a bond or a structure the slab's atoms are marked (s) and the layer's (l), and z is from the slab's highest atom under the layer alone. Atoms count as bonded within 1.22 times the sum of their covalent radii plus 0.1 Å, and hollows of different stacking aren't told apart. Wavenumbers are with the slab held still, so by the reduced mass the stretch of a bond to one of its atoms is too low, by up to about half where that atom is much the lighter. The layer is held still too, so the stretch of a heavy atom's bond to one of its light atoms can be several times too low. The layer's copies are spectators, and whatever the equation names is added to them. Every structure has that same count, which stay whole on the slab but are arranged anew, and its energy is taken against the layer alone, as its own search arranged it, which needn't be the lowest way. What is added can squeeze the spectators into the rest of a small cell, which can cost more than on a wide face at this coverage. Only a metal atom that is added, bare or in a complex, may bond to spectators, and not if one of its ligands is their like. Any other bond to one counts as another species, and so as another step. Whether such a layer would form, or last at a process's temperature, isn't tested here. Each reactant and product is at its lowest found, in a cell of its own with the whole layer. But Ir(MeCp)(cod)* was sought by landing the free molecule, so a lower form may lie behind a barrier. A path may pass through such a form, and the values still count from the given one.", "the_layer_alone_in_rev-vdW-DF2": {"copies_by_their_bonds": {"O to 3 Ir": 8}}, "search": "The learned potential PET-MAD began 64 scans, and refined the lowest. DFT tried 2 of its lowest paths, and a lower one may exist. Moves between sites, of the spectators too, are taken to be faster than the step.", "known_errors": ["Against 15 barriers of small molecules on Ru, Rh, Ir and NiAl, derived from measurements (three are those of functionals that match molecular beams, one of them RPBE), the mean absolute error was 0.41 eV (46% of the mean size) in rev-vdW-DF2, 0.50 (55%) in r²SCAN+rVV10, 0.35 (39%) in optB88-vdW and 0.16 (18%) in RPBE. On average rev-vdW-DF2 put the 7 from the gas 0.56 eV (77%) too low, the 5 splittings on the surface 0.29 eV (31%) too low and the 3 recombinations 0.28 eV (22%) too high. In rev-vdW-DF2, 29 differences between them of over 0.2 eV (0.87 on average) were 58% off, and 86% had the right sign. So rev-vdW-DF2 missed our pass mark (0.2 eV and 25%, with differences under 50% off and 85% right in sign). RPBE met it. Trends between faces are barely tested. No measured case had a halogen, a precursor or a large ligand, or was on Mo or a silicide.", "In all 26 whole reactions that were checked against tabulated enthalpies (of metal halides, carbonyls and RuO₄), all four methods put the way from the gaseous precursor to the film too far uphill, by a mean 1.6 to 1.9 eV a molecule (47% to 57% of the mean size). Their spread doesn't show this error, and how it's shared among the steps is unknown.", "That check is of clean faces. Among spectators only two values were checked, water's binding among O on Ru and CO's barrier to burning among O on Rh (with 0.44 of a layer, against the measured 0.5), and the mean absolute error was 0.18 eV (20% of the mean size) in rev-vdW-DF2, 0.33 (37%) in r²SCAN+rVV10, 0.18 (21%) in optB88-vdW and 0.27 (30%) in RPBE. These are too few for a pass.", "A lower arrangement may exist. A fragment that is no step's reactant has seldom had such a start.", "Of 161 random states and tops on covered faces, a search twice as long from another seed found one lower by over 0.1 eV for 29 (18%), by 1.12 eV at most, and only a higher one for 25. It found one for 1 of the 2 that had none.", "In 14 random cases with no spin in the narrower cells, VASP's r²SCAN+rVV10 gave the saddles' heights over their two ends within 0.008 eV of this program's on average (1.0% of their mean size), and 0.04 eV at worst."], "outcome": "The top is a saddle that was converged on DFT's forces, with a negative curvature along its mode. DFT relaxations from its two sides gave the structures before and after it. Those could stop at 0.05 eV/Å, so either may be a shelf and no true minimum. It's the highest point of a path of several stages, not all of which DFT followed. The reactants are still whole on both sides of this saddle, so it only changes how they're bound. ", "top_above_the_reactants_eV": {"covered": {"rev-vdW-DF2": 2.32, "r²SCAN+rVV10": 2.44, "optB88-vdW": 2.16, "RPBE": 2.24, "range": "0.28 eV, 12% of their mean size (0.28 eV without RPBE)"}}, "rates": {"about": "By transition-state theory, at kT/h over the highest in free energy of the top and the two sides, with no tunnelling, diffusion or count of equivalent paths. Where two fragments meet, a constant is per site, and is to be multiplied by both coverages. The adsorbate's atoms vibrate harmonically on a rigid slab, with imaginary modes and those under 50 cm⁻¹ raised to that, which understates the entropy of what is loosely bound. They leave out the layer's own vibrations and the entropy of its arrangements. The products apart have no energy here, so no rise to them is counted.", "°C": [200, 300, 400], "forward": {"rev-vdW-DF2_zero_point_change_to_the_top_eV": -0.1, "rev-vdW-DF2_prefactor_over_the_top_at_300_°C_per_s": "1.2e+14", "log10_rate_constant_per_s": {"rev-vdW-DF2": [-9.7, -5.4, -2.4], "r²SCAN+rVV10": [-11.0, -6.5, -3.3], "optB88-vdW": [-8.0, -4.0, -1.3], "RPBE": [-8.9, -4.8, -1.9], "range": [3.0, 2.5, 2.0], "range_without_RPBE": [3.0, 2.5, 2.0]}}}, "in_rev-vdW-DF2": {"apart": {"Ir(MeCp)(cod)*": "C to 1 Ir", "O*": "O to 3 Ir", "Ir(MeCp)*": "Ir to 3 Ir"}, "along_the_path": {"before": {"eV_against_the_top_on_the_structures_mesh": -1.94, "parting_Ir1–C25_Å": 2.13, "forming_C25–O35_Å": 3.37, "bonded": "O to 3 Ir"}, "top": {"eV_against_the_top_on_the_structures_mesh": 0.0, "parting_Ir1–C25_Å": 2.13, "forming_C25–O35_Å": 3.29, "bonded": "O to 3 Ir"}, "after": {"eV_against_the_top_on_the_structures_mesh": -1.79, "parting_Ir1–C25_Å": 2.15, "forming_C25–O35_Å": 3.9, "bonded": "Ir to 1 Ir; O to 3 Ir; Ir to a spectator's O"}}, "at_the_top": {"bonds_to_the_slab_Å": {"O35–Ir(s)": [2.05, 2.06, 2.1]}, "own_bonds_Å": {"Ir1–C6": 2.21, "C2–C6": 1.49, "Ir1–C7": 2.12, "C6–C7": 1.46, "Ir1–C9": 2.23, "C7–C9": 1.44, "Ir1–C11": 2.17, "C9–C11": 1.43, "Ir1–C13": 2.21, "C6–C13": 1.42, "C11–C13": 1.45, "C15–C17": 1.35, "C17–C19": 1.5, "C19–C22": 1.55, "Ir1–C25": 2.13, "C22–C25": 1.51, "C25–H26": 1.16, "Ir1–C27": 2.15, "C25–C27": 1.43, "C27–C29": 1.51, "C15–C32": 1.5, "C29–C32": 1.54}, "bader_charge_e": -0.16, "bader_charges_e": {"Ir1": 0.48, "C2": 0.05, "C6": -0.04, "C7": -0.08, "C9": -0.08, "C11": -0.07, "C13": -0.07, "C15": -0.04, "C17": -0.04, "C19": 0.05, "C22": 0.06, "C25": -0.17, "C27": -0.17, "C29": 0.06, "C32": 0.05, "O35": -0.77}, "work_function_eV": {"the_layer_alone": 6.11, "with_it": 4.46}, "wavenumbers_cm-1": "147i 15 26 33 42 46 58 69 82 102 121 158 165 180 200 263 277 303 309 331 336 349 353 374 405 441 462 476 499 531 557 602 615 656 702 723 741 764 778 803 812 832 844 868 881 887 895 908 951 952 960 976 990 999 1012 1024 1046 1049 1067 1113 1153 1171 1177 1201 1210 1212 1249 1263 1288 1298 1316 1323 1334 1350 1353 1371 1386 1396 1415 1425 1429 1434 1434 1463 1466 1618 2242 2881 2901 2908 2936 2952 2955 2956 2960 2989 2995 3011 3023 3025 3045 3072 3122 3128 3162", "to_the_nearest_spectators_Å": ["H28–O(l) 2.50", "H5–O(l) 2.64", "O35–O(l) 2.81"], "structure_Å": "Ir1 0.00 0.00 3.94; C2 -2.86 1.57 4.50; H3 -3.89 1.42 4.86; H4 -2.38 2.32 5.15; H5 -2.92 1.98 3.48; C6 -2.11 0.28 4.52; C7 -1.28 -0.25 5.60; H8 -1.11 0.27 6.54; C9 -0.83 -1.57 5.27; H10 -0.23 -2.23 5.89; C11 -1.23 -1.80 3.92; H12 -0.97 -2.65 3.30; C13 -2.05 -0.69 3.48; H14 -2.50 -0.59 2.49; C15 1.69 1.37 6.14; H16 1.30 0.79 6.99; C17 0.98 2.45 5.77; H18 0.04 2.66 6.30; C19 1.33 3.40 4.67; H20 2.42 3.47 4.55; H21 0.98 4.41 4.94; C22 0.69 3.05 3.31; H23 -0.39 3.28 3.33; H24 1.12 3.73 2.55; C25 0.87 1.62 2.87; H26 0.36 1.42 1.85; C27 1.90 0.71 3.24; H28 2.01 -0.15 2.55; C29 3.16 1.00 4.04; H30 3.94 0.30 3.72; H31 3.53 2.00 3.76; C32 2.98 0.86 5.57; H33 3.07 -0.20 5.83; H34 3.83 1.36 6.07; O35 3.34 3.09 1.27; Ir(s) 2.05 3.92 -0.11; Ir(s) 3.40 1.54 -0.08; Ir(s) 4.73 3.99 -0.02; O(l) 3.48 -1.67 1.24; O(l) -2.07 3.07 1.23; O(l) 6.15 3.13 1.18"}}, "notes": ["Some of the clean face's values are from a cell of another width.", "The clean face's top is no saddle."], "run_times": ["a search for a fragment's layers with the learned potential PET-MAD (179 atoms): 2,130 s on 16 vCPUs (AMD EPYC).", "anneals by molecular dynamics, and relaxations with a learned potential, and not DFT (158 atoms): 141 s on one shared H100.", "relaxations with a learned potential, and not DFT (158 atoms): 1 s on one shared H100.", "rev-vdW-DF2 relaxation of a slab in our DFT code, 4 runs (158 atoms): 162 to 243 s each on 16 vCPUs (AMD EPYC).", "a run of our DFT code that needed more memory, 3 runs (158 to 193 atoms): 204 to 542 s each on 16 vCPUs (AMD EPYC, Intel Xeon).", "rev-vdW-DF2 single point on a slab in our DFT code, with a search for lower electronic states, 3 runs (158 to 193 atoms): 683 to 1,061 s each on 32 vCPUs (AMD EPYC).", "a search for a fragment's poses with the learned potential PET-MAD (184 atoms): 1,918 s on 16 vCPUs (AMD EPYC).", "a search for a step's saddles with the learned potential PET-MAD, 2 runs (185 to 193 atoms): 10,890 to 11,169 s each on 16 vCPUs (AMD EPYC, Intel Xeon).", "a search for a fragment's poses among spectators with the learned potential PET-MAD (192 atoms): 1,079 s on 16 vCPUs (Intel Xeon).", "rev-vdW-DF2 search for a saddle and its ends in our DFT code, with the learned potential PET-MAD choosing the steps (193 atoms): 25,062 s on 16 vCPUs (AMD EPYC).", "r²SCAN+rVV10 single point on a slab in our DFT code, with a search for lower electronic states, 2 runs (158 to 193 atoms): 733 to 1,686 s each on 16 vCPUs (AMD EPYC, Intel Xeon).", "optB88-vdW single point on a slab in our DFT code, with a search for lower electronic states, 2 runs (158 to 193 atoms): 217 to 407 s each on 16 vCPUs (AMD EPYC).", "RPBE single point on a slab in our DFT code, with a search for lower electronic states, 2 runs (158 to 193 atoms): 166 to 222 s each on 16 vCPUs (AMD EPYC).", "rev-vdW-DF2 single point on a slab in our DFT code, with a search for lower electronic states (158 atoms): 92 s on 16 vCPUs (AMD EPYC).", "rev-vdW-DF2 force constants of an adsorbate by finite differences in our DFT code, 6 runs (193 atoms): 1,919 to 4,887 s each on 16 vCPUs (AMD EPYC, Intel Xeon)."]}